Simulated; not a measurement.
{"title": "SiHCl₃(g) → SiHCl₂* + Cl*, at the two atoms of one dimer (bare Si and bare Si) on otherwise H-covered Si(001)-2×1, with one Sn atom in the nearest like top site that isn't bonded to the site", "sort": "dissociative adsorption", "process": "epitaxy on Si from the vapour, or its doping, pretreatment or contamination", "equation": "SiHCl₃(g) → SiHCl₂* + Cl*", "surface": "H-covered Si(001)-2×1, with one Sn atom in the nearest like top site that isn't bonded to the site: rows of dimers, eight to a cell. Each dangling bond bears H, except at the reacting site. The site is the two atoms of one dimer (Si and Si), which are bare. What it costs to uncover a site isn't counted. In the equation, * marks a group on the surface.", "molecules": ["trichlorosilane"], "series": [{"series": "dissociative adsorption, as a guest atom changes (reaction: SiHCl₃(g) → SiHCl₂* + Cl*; crystal: Si; face: (001)-2×1; cover of the other sites: H; at the two atoms of one dimer (bare Si and bare Si))", "what_changes": "a guest atom", "here": "with one Sn atom in the nearest like top site that isn't bonded to the site"}, {"series": "dissociative adsorption, as the reaction changes (crystal: Si; face: (001)-2×1; cover of the other sites: H; a guest atom: with one Sn atom in the nearest like top site that isn't bonded to the site; at the two atoms of one dimer (bare Si and bare Si))", "what_changes": "the reaction", "here": "SiHCl₃(g) → SiHCl₂* + Cl*"}], "method": {"slab": "The slab has 7 atomic layers, and was built at the bulk's r²SCAN+rVV10 lattice constants. Its lowest two layers are held, as is the underside's ending of H. The top's reconstruction and cover were chosen, and weren't tested against others. For this record DFT relaxed all but the 64 held atoms of the slab's 158 (SnSi₁₁₁H₄₆), in a periodic cell of 15.37 by 15.37 Å at 90° (2.36 nm²) that is 27.5 Å high.", "dft": "Plane-wave PAW DFT in our DFT code, with a cutoff of 510 eV (around which the plane waves fade out), the single k-point (0.25, 0.25), Gaussian smearing of 0.02 eV and a dipole correction. Each gas is one molecule in a box, at the same cutoff. Structures were converged on r²SCAN+rVV10's own forces, to 0.03 eV/Å unless a doubt says otherwise, by our optimiser, in which a learned potential only chooses the next point. Each energy is then a single point with a search for lower electronic states, magnetic ones included. The values in HSE06-D3(BJ), rev-vdW-DF2 and RPBE are such single points on r²SCAN+rVV10's structures, and not those methods' own minima or saddles. RPBE has no dispersion term, so can put a state that dispersion binds, as it does a large adsorbed molecule, far too high.", "search": "Paths were searched with the potential PET-MAD (PET-MAD-S 1.6, learned from r²SCAN without spin), with D3(BJ) added. From 2 choices of reacting atoms it relaxed 112 poses with the bonds half made, tried to climb from 16 of them to saddles, and drove the bonds from 10 other starts, and found 10 paths, repeats included. 3 of the lowest paths were then tried in DFT. The record gives one that runs downhill from the gas if there is one, and otherwise the lowest, preferring those without side reactions. Each saddle has a negative curvature in DFT, and was followed down on both sides. A lower path, or another reaction altogether, may exist. Any barrier between the gas and the path's start wasn't searched for in DFT.", "zero_point_terms": "They are harmonic, from the vibrations of 11 atoms at and around the reacting bonds, with all the others held. Each is for r²SCAN+rVV10's own states, and needn't suit a method whose value is between others.", "warnings": "The optimiser's points go through the program's interface for dynamics, which can warn of a trajectory's energy whenever the search jumps to an unrelated structure. A real change of electronic state at a given structure shows against its single point, and is then listed as a doubt."}, "known_errors": ["This sort of step missed our check against measurements. Against 3 measured activation energies of hydrides' and HCl's sticking on Si(001) and Ge(001), with zero-point terms added and the lowest of our mechanisms for each, r²SCAN+rVV10 was off by 0.33 eV on average (98% of their mean size), and too low in each. On the same structures the error was 0.26 eV (77%) in HSE06-D3(BJ), 0.21 eV (62%) in rev-vdW-DF2, 0.19 eV (57%) in RPBE. An apparent activation energy of sticking is only a rough measure of the saddle's energy from the gas.", "In 94 random steps of this kind, a second search with two to four times the tries found a path more than 0.1 eV lower, or one with no barrier, in 6, where barriers averaged 1.0 eV. Six slower ones hadn't ended, and neither search can find a mechanism that wasn't among its routes.", "On our structures, mostly of non-metals, VASP's single points repeated 133 of r²SCAN+rVV10's barriers to 0.008 eV on average (1% of their mean size), and 159 reaction energies to 0.012 eV (1%). A finer k-mesh moved such values by under 0.01 eV on average (under 1%), and by 0.17 eV at most.", "Energies are electronic ones, extrapolated to no smearing, with no zero-point, thermal or entropy terms and no spin–orbit coupling. They hold for this slab and coverage, and the slab's size wasn't varied for this case."], "reacting_bonds": {"site_and_mechanism": "SiHCl₂ goes to a surface Si atom and Cl to the other", "bonds_to_form": ["Si159–Si12", "Cl160–Si11"], "bonds_to_break": ["Si159–Cl160"]}, "outcome": "One saddle was found on the path.", "values": [{"quantity": "barrier", "definition": "The energy of the saddle less that of the path's start.", "eV": {"r²SCAN+rVV10": 0.17, "HSE06-D3(BJ)": 0.12, "rev-vdW-DF2": 0.18, "RPBE": 0.3}, "agreement": "The slab's 3 methods with dispersion span 0.06 eV, or 35% of r²SCAN+rVV10's value.", "zero_point_term_to_add_eV": {"r²SCAN+rVV10": -0.01}}, {"quantity": "saddle's energy from the gas", "definition": "The energy of the saddle less that of the reactants apart. It's negative where the saddle lies below the gas's level.", "eV": {"r²SCAN+rVV10": -0.2, "HSE06-D3(BJ)": -0.42, "rev-vdW-DF2": -0.2, "RPBE": 0.45}, "agreement": "The slab's 3 methods with dispersion agree on the sign, and span 0.22 eV, or 110% of r²SCAN+rVV10's value. RPBE, without dispersion, has the opposite sign to r²SCAN+rVV10.", "zero_point_term_to_add_eV": {"r²SCAN+rVV10": 0.0}}, {"quantity": "reverse barrier", "definition": "The energy of the saddle less that of the path's end.", "eV": {"r²SCAN+rVV10": 2.23, "HSE06-D3(BJ)": 2.24, "rev-vdW-DF2": 2.09, "RPBE": 2.02}, "agreement": "The slab's 3 methods with dispersion span 0.15 eV, or 7% of r²SCAN+rVV10's value.", "zero_point_term_to_add_eV": {"r²SCAN+rVV10": -0.03}}, {"quantity": "largest rise", "definition": "Each method's own largest rise from one state to a later one, between the reactants and the products, among the states that it calculated. In r²SCAN+rVV10 it's from the path's start to the saddle.", "eV": {"r²SCAN+rVV10": 0.17, "HSE06-D3(BJ)": 0.12, "rev-vdW-DF2": 0.18, "RPBE": 0.45}, "agreement": "The slab's 3 methods with dispersion span 0.06 eV, or 35% of r²SCAN+rVV10's value.", "zero_point_term_to_add_eV": {"r²SCAN+rVV10": -0.01}}, {"quantity": "adsorption energy", "definition": "The energy of the path's start less that of the reactants apart. It's negative where the gas binds, before it reacts. Only places near the reacting sites were searched.", "eV": {"r²SCAN+rVV10": -0.37, "HSE06-D3(BJ)": -0.54, "rev-vdW-DF2": -0.38, "RPBE": 0.15}, "agreement": "The slab's 3 methods with dispersion agree on the sign, and span 0.17 eV, or 46% of r²SCAN+rVV10's value. RPBE, without dispersion, has the opposite sign to r²SCAN+rVV10.", "zero_point_term_to_add_eV": {"r²SCAN+rVV10": 0.01}}, {"quantity": "reaction energy", "definition": "The energy of the path's end less that of the reactants apart. It's negative where the step releases energy. The product is the minimum in which this path ends, and may not be the lowest.", "eV": {"r²SCAN+rVV10": -2.44, "HSE06-D3(BJ)": -2.66, "rev-vdW-DF2": -2.28, "RPBE": -1.57}, "agreement": "The slab's 3 methods with dispersion agree on the sign, and span 0.38 eV, or 16% of r²SCAN+rVV10's value. RPBE, without dispersion, has the same sign as r²SCAN+rVV10.", "zero_point_term_to_add_eV": {"r²SCAN+rVV10": 0.02}}], "rate_constants": {"about": "log₁₀ of rates in s⁻¹ over one saddle at one site, by harmonic transition-state theory. Each takes its method's energies, and r²SCAN+rVV10's quantum vibrations of the atoms that the zero-point terms cover, with those under 50 cm⁻¹ raised to that. The spread is that of the methods with dispersion. It isn't the whole error, since tunnelling, other paths, anharmonic motion and the other atoms' entropy are left out. None is given where a barrier is too low for the theory, or from a molecule that the method binds by under 3kT. They haven't been checked against measurements, and aren't rates of growth or etching.", "tables": [{"of": "From the gas over the saddle. It's for a free site and an ideal gas at 1 Torr, and holds while adsorbed molecules mostly desorb again. None is given where they would mostly fill the site.", "rates": [{"celsius": 400, "log10_per_second": {"r²SCAN+rVV10": 2.1, "HSE06-D3(BJ)": 3.7, "rev-vdW-DF2": 2.0, "RPBE": -2.8}, "spread_in_decades": 1.7}, {"celsius": 600, "log10_per_second": {"r²SCAN+rVV10": 1.9, "HSE06-D3(BJ)": 3.2, "rev-vdW-DF2": 1.9, "RPBE": -1.8}, "spread_in_decades": 1.3}, {"celsius": 800, "log10_per_second": {"r²SCAN+rVV10": 1.9, "HSE06-D3(BJ)": 2.9, "rev-vdW-DF2": 1.9, "RPBE": -1.2}, "spread_in_decades": 1.0}, {"celsius": 1000, "log10_per_second": {"r²SCAN+rVV10": 1.9, "HSE06-D3(BJ)": 2.7, "rev-vdW-DF2": 1.9, "RPBE": -0.7}, "spread_in_decades": 0.8}]}, {"of": "From the path's start over the saddle. The molecule can desorb instead, so this doesn't rank gases by how readily they react.", "rates": [{"celsius": 400, "log10_per_second": {"r²SCAN+rVV10": 10.5, "HSE06-D3(BJ)": 10.9, "rev-vdW-DF2": 10.4, "RPBE": null}, "spread_in_decades": 0.5}, {"celsius": 600, "log10_per_second": {"r²SCAN+rVV10": 10.8, "HSE06-D3(BJ)": 11.1, "rev-vdW-DF2": 10.7, "RPBE": null}, "spread_in_decades": 0.4}, {"celsius": 800, "log10_per_second": {"r²SCAN+rVV10": 11.0, "HSE06-D3(BJ)": 11.2, "rev-vdW-DF2": 10.9, "RPBE": null}, "spread_in_decades": 0.3}, {"celsius": 1000, "log10_per_second": {"r²SCAN+rVV10": 11.1, "HSE06-D3(BJ)": 11.3, "rev-vdW-DF2": 11.1, "RPBE": null}, "spread_in_decades": 0.2}]}, {"of": "Backwards from the path's end over the saddle.", "rates": [{"celsius": 400, "log10_per_second": {"r²SCAN+rVV10": -4.1, "HSE06-D3(BJ)": -4.1, "rev-vdW-DF2": -3.0, "RPBE": -2.5}, "spread_in_decades": 1.1}, {"celsius": 600, "log10_per_second": {"r²SCAN+rVV10": -0.2, "HSE06-D3(BJ)": -0.3, "rev-vdW-DF2": 0.6, "RPBE": 1.0}, "spread_in_decades": 0.9}, {"celsius": 800, "log10_per_second": {"r²SCAN+rVV10": 2.2, "HSE06-D3(BJ)": 2.1, "rev-vdW-DF2": 2.8, "RPBE": 3.2}, "spread_in_decades": 0.7}, {"celsius": 1000, "log10_per_second": {"r²SCAN+rVV10": 3.8, "HSE06-D3(BJ)": 3.8, "rev-vdW-DF2": 4.4, "RPBE": 4.6}, "spread_in_decades": 0.6}]}]}, "notes": ["HSE06-D3(BJ)'s values are less sure, since the program warned of the surface before the step and the path's start (dispersion reference change)."], "states": {"about": "All of these are r²SCAN+rVV10's, unless a key names another method. An atom's number is its place in the cell, and a bonded neighbour is any atom within about 1.3 times the sum of the covalent radii, which at a saddle can be a mere contact. Energies count from the surface before the step, with any arriving gas far away. An imaginary wavenumber is from DFT's curvature along a direction that the optimiser's model gave, so its size is a lower limit. Stiff vibrations are the harmonic ones above 1300 cm⁻¹, of the atoms around the reacting bonds alone. Bader's charges are left out where their basins were doubtful, and on a slab with covalent bonds between like atoms, where their signs can mislead. Löwdin's are on another scale, and are too positive by the electrons that their orbitals miss, as their mean shows. A slab's gap and edges are those of the whole thin slab at its k-points, surface states and underside included, so they aren't the material's own. Those points omit Γ, so they can overstate even the slab's gap, and serve only to compare states. Where a molecule has no bound empty level, its LUMO is a state of its box. The dipole is the whole cell's, and is positive where its positive end is on top.", "in_order": [{"state": "the surface before the step", "is": "a minimum", "bonded_neighbours_Å": {"Si11": "Si12 2.31, Si27 2.31, Si23 2.31", "Si12": "Si11 2.31, Si28 2.38, Si24 2.39"}, "loewdin_charges_e": {"Si11": 0.23, "Si12": -0.15, "mean of all atoms": 0.04}, "gap_eV": {"r²SCAN+rVV10": 1.19, "HSE06-D3(BJ)": 1.58}, "band_edges_from_the_vacuum_eV": {"r²SCAN+rVV10": {"highest_filled": -5.14, "lowest_empty": -3.95}, "HSE06-D3(BJ)": {"highest_filled": -5.33, "lowest_empty": -3.74}}, "dipole_e_Å": 0.15}, {"state": "the arriving gas", "is": "a molecule of SiHCl₃", "lengths_Å": {"Si159–Cl160": 2.03}, "stiff_vibrations_per_cm": [2303], "bonded_neighbours_Å": {"Si159": "H163 1.47, Cl162 2.03, Cl160 2.03, Cl161 2.03", "Cl160": "Si159 2.03"}, "loewdin_charges_e": {"Si159": 1.09, "Cl160": -0.22, "mean of all atoms": 0.07}, "homo_lumo_gap_eV": {"r²SCAN+rVV10": 7.45, "HSE06-D3(BJ)": 8.21}}, {"state": "the path's start", "is": "a minimum", "energy_eV": -0.37, "lengths_Å": {"Si159–Si12": 4.0, "Cl160–Si11": 3.08, "Si159–Cl160": 2.06}, "stiff_vibrations_per_cm": [2312], "bonded_neighbours_Å": {"Si11": "Si27 2.31, Si23 2.31, Si12 2.33", "Si12": "Si11 2.33, Si28 2.38, Si24 2.39", "Si159": "H163 1.46, Cl162 2.02, Cl161 2.03, Cl160 2.06", "Cl160": "Si159 2.06"}, "loewdin_charges_e": {"Si11": 0.24, "Si12": -0.19, "Si159": 1.07, "Cl160": -0.19, "mean of all atoms": 0.04}, "gap_eV": {"r²SCAN+rVV10": 1.32, "HSE06-D3(BJ)": 1.72}, "dipole_e_Å": 0.25}, {"state": "the saddle", "is": "a saddle", "energy_eV": -0.2, "lengths_Å": {"Si159–Si12": 3.1, "Cl160–Si11": 2.42, "Si159–Cl160": 2.16}, "angles_deg": {"Cl160–Si159–Si12": 82, "Si159–Cl160–Si11": 102}, "imaginary_wavenumber_per_cm": 100, "stiff_vibrations_per_cm": [2314], "bonded_neighbours_Å": {"Si11": "Si27 2.32, Si23 2.32, Si12 2.36, Cl160 2.42", "Si12": "Si11 2.36, Si28 2.38, Si24 2.38", "Si159": "H163 1.46, Cl162 2.03, Cl161 2.07, Cl160 2.16", "Cl160": "Si159 2.16, Si11 2.42"}, "loewdin_charges_e": {"Si11": 0.28, "Si12": -0.22, "Si159": 0.99, "Cl160": -0.08, "mean of all atoms": 0.04}, "gap_eV": {"r²SCAN+rVV10": 1.65, "HSE06-D3(BJ)": 2.08}, "dipole_e_Å": 0.16}, {"state": "the path's end", "is": "a minimum", "energy_eV": -2.44, "lengths_Å": {"Si159–Si12": 2.33, "Cl160–Si11": 2.08, "Si159–Cl160": 4.28}, "stiff_vibrations_per_cm": [2203], "bonded_neighbours_Å": {"Si11": "Cl160 2.08, Si23 2.33, Si27 2.34, Si12 2.42", "Si12": "Si159 2.33, Si28 2.36, Si24 2.36, Si11 2.42", "Si159": "H163 1.48, Cl161 2.05, Cl162 2.05, Si12 2.33", "Cl160": "Si11 2.08"}, "loewdin_charges_e": {"Si11": 0.39, "Si12": -0.04, "Si159": 0.8, "Cl160": -0.24, "mean of all atoms": 0.04}, "gap_eV": {"r²SCAN+rVV10": 1.98, "HSE06-D3(BJ)": 2.43}, "dipole_e_Å": -0.11}]}, "structures": {"about": "Positions in Å of the reacting groups and the atoms that hold them, with the vacuum along +z. The slab is periodic in its plane, so two bonded atoms may be printed a cell apart. The minima and saddles are r²SCAN+rVV10's.", "the path's start": "Si11 8.75 7.74 14.54; Si12 10.98 7.70 15.22; Si23 7.77 5.81 13.74; Si24 11.43 5.83 13.81; Si27 7.79 9.68 13.74; Si28 11.41 9.56 13.79; Si159 8.70 7.89 18.50; Cl160 7.14 7.74 17.17; Cl161 7.93 8.37 20.31; Cl162 9.63 6.10 18.61; H163 9.61 8.94 18.04", "the saddle": "Si11 8.64 7.74 14.67; Si12 10.94 7.70 15.19; Si23 7.76 5.81 13.75; Si24 11.44 5.82 13.81; Si27 7.79 9.68 13.72; Si28 11.42 9.56 13.79; Si159 9.78 7.92 18.05; Cl160 7.92 7.80 16.98; Cl161 8.94 8.28 19.90; Cl162 10.64 6.09 18.29; H163 10.54 9.14 17.80", "the path's end": "Si11 8.39 7.74 14.95; Si12 10.81 7.70 14.97; Si23 7.77 5.84 13.75; Si24 11.45 5.76 13.79; Si27 7.79 9.65 13.75; Si28 11.42 9.62 13.74; Si159 11.84 8.02 17.05; Cl160 7.57 7.70 16.86; Cl161 10.66 9.18 18.27; Cl162 12.27 6.26 18.01; H163 13.12 8.74 16.88"}, "run_times": ["relaxations with the learned potential PET-MAD and D3(BJ) (158 atoms): 86 s on 8 vCPUs (AMD EPYC).", "r²SCAN+rVV10 relaxation in our DFT code, with the learned potential PET-MAD choosing the steps, 6 runs (158 to 163 atoms): 70 to 205 s each on 16 vCPUs (AMD EPYC).", "r²SCAN+rVV10 single point in our DFT code, with a search for lower electronic states, 9 runs (158 to 163 atoms): 150 to 285 s each on 16 vCPUs (AMD EPYC).", "search for the step's paths with the learned potential PET-MAD and D3(BJ) (163 atoms): 2,155 s on 16 vCPUs (AMD EPYC).", "r²SCAN+rVV10 relaxation of a molecule in our DFT code, with the learned potential PET-MAD choosing the steps (5 atoms): 15 s on 8 vCPUs (AMD EPYC).", "r²SCAN+rVV10 single point of a molecule in our DFT code, with a search for lower electronic states (5 atoms): 18 s on 8 vCPUs (AMD EPYC).", "r²SCAN+rVV10 search for saddles and their ends in our DFT code, with the learned potential PET-MAD choosing the steps (163 atoms): 1,235 s on 16 vCPUs (AMD EPYC).", "rev-vdW-DF2 single point of a molecule in our DFT code, with a search for lower electronic states (5 atoms): 12 s on 8 vCPUs (AMD EPYC).", "RPBE single point of a molecule in our DFT code, with a search for lower electronic states (5 atoms): 7 s on 8 vCPUs (AMD EPYC).", "HSE06-D3(BJ) single point of a molecule in our DFT code, with a search for lower electronic states (5 atoms): 16 s on 8 vCPUs (AMD EPYC).", "rev-vdW-DF2 single point in our DFT code, with a search for lower electronic states (158 atoms): 90 s on 16 vCPUs (AMD EPYC).", "RPBE single point in our DFT code, with a search for lower electronic states (158 atoms): 89 s on 16 vCPUs (Intel Xeon).", "HSE06-D3(BJ) single point in our DFT code, with a search for lower electronic states (158 atoms): 22 s on one H200.", "rev-vdW-DF2 single points on 3 structures in our DFT code, with a search for lower electronic states (163 atoms): 379 s on 16 vCPUs (AMD EPYC).", "RPBE single points on 3 structures in our DFT code, with a search for lower electronic states (163 atoms): 290 s on 16 vCPUs (AMD EPYC).", "HSE06-D3(BJ) single points on 3 structures in our DFT code, with a search for lower electronic states (163 atoms): 100 s on one H200.", "r²SCAN+rVV10 force constants by finite differences in our DFT code, 4 runs (158 to 163 atoms): 675 to 1,438 s each on 16 vCPUs (AMD EPYC).", "r²SCAN+rVV10 force constants by finite differences in our DFT code (5 atoms): 65 s on 8 vCPUs (AMD EPYC)."]}